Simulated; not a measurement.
{"formula": "BiInS2", "space_group": "P2_1/m", "property": "effective masses", "method": {"name": "r²SCAN+rVV10 without spin–orbit coupling or phonons, as the bare bands' conductivity masses, averaged over each edge's carriers at 300 K", "program": "The DFT code and BoltzTraP2 26.3.1", "known_error": "Our tests don't cover masses that fail their checks, or that are from a gap under 0.1 eV."}, "notes": ["The remaining notes are on the crystal's structure and ground state.", "The ground state's two gaps alone don't show whether spin–orbit coupling has inverted the bands.", "Without spin–orbit coupling, the gap in r²SCAN+rVV10 of a compound of Pb, Bi or Po can be far wider than the real one, as it is in PbTe and Bi₂Te₃.", "With spin–orbit coupling a gap in r²SCAN+rVV10 is usually too narrow, unless the bands are inverted, so it needn't be nearer the real one than the gap without."], "caution": "Some of these results are doubtful; see the notes after them.", "values": {"electron_mass_mₑ": null, "hole_mass_mₑ": null}, "structure": {"cell": {"a": 6.409, "b": 3.901, "c": 9.163, "beta": 105.32}, "sites": [["Bi", "2e", 0.0618, 0.25, 0.319], ["In", "2e", 0.4239, 0.25, 0.1584], ["S", "2e", 0.3115, 0.25, 0.8532], ["S", "2e", 0.7369, 0.25, 0.5106]], "relaxed_in": "r²SCAN+rVV10", "starting_structure": "a calculated one from the Alexandria database"}, "ground_state": {"method": "r²SCAN+rVV10", "program": "dft", "energy_above_hull_meV_per_atom": 158, "magnetic_order": "none"}, "notes_on_the_results": {"notes": ["Carrier masses, by BoltzTraP2 on the DFT code's bands in r²SCAN+rVV10 without spin–orbit coupling, whose gap is 0.61 eV. They are averaged over the carriers in all of a band edge's valleys at 300 K, with one relaxation time. Below, k is in the reciprocal axes of the conventional cell. The figures in these notes are only a guide, and aren't given as values.", "Electrons, whose edge lies at the zone-boundary point k = (0, 0, 0.5): 0.21 mₑ along b, 0.34 at 3° from [10−1] and 0.45 at 18° from [101], with a harmonic mean of 0.30. Within the layers the mass runs from 0.21 mₑ along b to 0.34 along [10−1], with a harmonic mean of 0.26. Their density-of-states mass, with all bands and valleys, is 0.67 mₑ. At the edge's own wavevector, the next band lies 1.05 eV higher. Among the states within 0.1 eV of the edge, that vertical distance falls to about 0.85 eV.", "Holes, whose edge lies at a point near k = (0, 0.12, 0.5): 0.18 mₑ along [10−1], 1.10 along b and 2.97 at 22° from [101], with a harmonic mean of 0.43. Within the layers the mass runs from 0.18 mₑ along [10−1] to 1.10 along b, with a harmonic mean of 0.30. Their band comes within 0.02 eV of that edge at a point near k = (0.16, 0.03, −0.36). Their density-of-states mass, with all bands and valleys, is 1.55 mₑ. At the edge's own wavevector, the next band lies 1.33 eV lower. Among the states within 0.1 eV of the edge, that vertical distance falls to about 1.05 eV.", "The interpolation failed our checks on a uniform k-mesh of 270 points, so these masses are from one of 640, with any finer points near the band edges.", "These masses aren't settled, since they fail our usual checks: an interpolated band edge lies 21 meV from the calculated one.", "The remaining notes are on the crystal's structure and ground state.", "Another structure of this formula, one from Alexandria in space group P2_1/m too but with its atoms arranged differently, lies 129 meV per atom below the crystal."]}, "run_times": {"this_property": ["r²SCAN+rVV10 single point with band energies, 14 runs (8 atoms, 96 k-points): from 8 s (bands at 80 k-points) to 42 s (bands at 2,155 k-points) on 16 vCPUs (AMD EPYC), summing to 3.7 min.", "r²SCAN+rVV10 single point with band energies, 2 runs (8 atoms, 96 k-points, bands at 2 k-points): 10 to 11 s each on 4 vCPUs (AMD EPYC).", "BoltzTraP2, band interpolation and Boltzmann transport (8 atoms, 3 bands, 570 irreducible k-points): 5 s on 4 vCPUs (AMD EPYC).", "BoltzTraP2, band interpolation and Boltzmann transport (8 atoms, 3 bands, 1,890 irreducible k-points): 2.5 min on 32 vCPUs (Intel Xeon).", "Together these used 2.3 vCPU-hours."]}}